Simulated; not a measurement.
{"film": "amorphous In–Ga–Zn oxide (In:Ga:Zn = 4:2:3)", "defect": "one Cl in place of an O", "series": "Cl atoms in place of O in amorphous In–Ga–Zn oxide (In:Ga:Zn = 4:2:3), from site to site", "method": "Plane-wave PAW DFT in our DFT code, at the one k-point (¼, ¼, ¼) and at the film's own fixed lattice. r²SCAN found the structures, with the middle of a smooth cutoff at 330 eV in the searches and then at 540 eV. HSE06, DD-PBE0 and HISS are single points at those structures, at 510 eV. DD-PBE0 has 1/ε∞ = 0.267 of exact exchange, by the film's calculated ε∞, and HISS is a double range-separated hybrid. An even number of electrons was relaxed without spin, and then tested for a lower magnetic state in r²SCAN, but not in the hybrids. \"HSE06, relaxed\" is no single point, but has each structure converged again in HSE06. At each charge DFT relaxed starting structures about the site. Where a first round of those gave a form of the wanted sort, with an even number of electrons, a learned potential proposed more. The lowest form of that sort was taken, which needn't be the lowest in the cell. Where hops were searched, it then settled, step by step, into any lower minimum that it reaches with its charge kept, either over less than 0.2 eV or, if that minimum is no hop away, by a way no higher than its lowest hop. The film wasn't annealed about it. At +1 it's the ion Cl⁻ at the chosen O's site, or within 2.5 Å of it. At −1, r²SCAN searched for a form that traps two further electrons on metals, of which one lies within 4.2 Å of that site or of the ion. Where there is none, or the level (+1/−1) lies over the conduction edge, it's a shallow donor as far as this search shows, and any such trap is at most metastable. Its starts had the ion at or beside its site, so that form and level are for an ion that has had no time to diffuse away. Parting into a neutral vacancy and a distant ion is often lower, and is estimated apart, where both were calculated. That adds the vacancy's formation energy to that of the added ion that is its cell's lowest in r²SCAN, with no interaction or barrier. Charge 0 wasn't searched, since all three traps of one electron that we tested gave it to the band in a larger cell. A formation energy has the Fermi level at the same method's conduction edge, counts Cl from ½Cl₂ and O from ½O₂ at rest, and has Kumagai and Oba's correction for a charge's images. A level (q/q′) is the Fermi level at which those charges' lowest forms tie. Unless they say otherwise, levels are counted from the same method's conduction edge in the perfect cell, with its atoms at rest, so a positive one is in the band. The valence edge is that cell's highest filled level, and a level under it means that the holes would rather be in the band. Two charges' forms may lie at different places, and what is calculated from both then includes the energy of that move. The edges are from a 2×2×2 mesh through Γ. Electrons that spread over more than a quarter of the atoms are the band's, and give no value. Atoms' charges and spins, lengths and harmonic wavenumbers are r²SCAN's, the last with all but the defect's own atoms held. A free energy adds the ideal gases, those atoms' modes and an O₂'s spin states, less the chosen O's three modes for each O of the film that those atoms include or replace, and no other change in the film's vibrations or edges. To see whether the glass itself had relaxed, each of r²SCAN's forms was undone and relaxed, which can miss a gain. A form one hop away wasn't, and may include one. It's the end of a hop that was recorded, and others may end lower. In, Ga and Zn count as bonded to O, F or N within 2.65, 2.35 and 2.5 Å, and to Cl within 0.35 more. Two anions are bonded within 2.1 Å, or 2.3 with Cl. A metal's count of O leaves out an added O₂. Its bond to O is broken or made if it passes that length by 0.15 Å on both sides. Coordinates are in Å from the middle of the defect's anions, or from the O that has most of a lone hole, as are a form's distances to the chosen site and to other forms. The film's change leaves out any atom that is added or taken out, with its bonds.", "film's_making": "The film is modelled by 6 cubic, periodic and stoichiometric cells of 168 atoms, with no surface and no hydrogen of their own. A learned potential cooled each from a melt, at 10 K/ps from 1,900 to 700 K, at no pressure. 2 more of this film's cells were dropped for beginning to crystallise. r²SCAN relaxed the cells to zero pressure, though a cube keeps a shear stress of about 1 GPa, and aged them: it put a vacancy (neutral, and +2) or a proton at each O, or a hydride beside each metal atom, relaxed, undid that and relaxed again, and kept any form that was over 0.04 eV lower with no O–O or metal–metal bond. A wider search can still find lower ones. A sputtered or ALD film isn't made so, and its structure may differ.", "known_errors": "At 30 sites of ten such defects in three compositions, r²SCAN's search was repeated with up to twice the starts and other random shakes. Of their 55 forms, 51 kept their energy within 0.05 eV. The other four differed by 0.3 to 0.5 eV (20 to 35% of r²SCAN's mean gap), two each way, so a search can miss a lower form. The two that fell were among the five traps beside F or Cl, so the level (+1/−1) may well be too high, there by 0.15 eV. In cells four times as large, relaxed again in r²SCAN at the lower cutoff and with no new search, 55 formation energies moved by 0.13 eV, and 39 levels by 0.12 (root mean squares; both about 9% of that gap). Those of charged added O, of two holes and of two trapped electrons moved by up to 0.5. At the same structures, 16 r²SCAN levels differed in VASP by 0.04 eV, and 47 formation energies by 0.08 (root mean squares; 3 and 6% of that gap). At 15 sites this defect's formation energy at +1 was higher there, by 0.13 eV (9%) on average, for a reason that we haven't traced. From each method's conduction edge, 27 two-electron levels of added O, and of N, F or Cl in an O's place, lay on average 0.60 eV higher in r²SCAN than in the RPA with G₀W₀'s edge, and 0.42 higher in HSE06 (20 and 14% of G₀W₀'s gap). DD-PBE0's and HISS's differed from the RPA's by 2 and 4% of it (root mean squares).", "lab_check": "No energy or level of this defect in an amorphous film was compared with a measurement, so those and their trends with composition are unchecked. In crystals, the enthalpies of making ZnCl₂, GaCl₃ and InCl₃ from their metals' oxides and Cl₂, with O₂ given off, were compared with measured ones, at 298 K and with r²SCAN's harmonic modes. HSE06's were 0.06 eV off for each Cl (a root mean square; 25% of these small enthalpies), within our bar of 0.2 eV, r²SCAN's 28%, DD-PBE0's 24% and HISS's 9%. HSE06's changes between metals were off by 12% of the measured changes, within our bar of 50%. None has dispersion, which would lower these open crystals, so errors may cancel there. HSE06's gap of amorphous InGaZnO₄ is 21% under measured ones, and DD-PBE0's and HISS's are 8 to 9% over.", "cell": {"atoms": "In32 Ga16 Zn24 O96", "side_Å": 12.96, "film's_density_g/cm³": 6.04}, "site": "cell 4, site 127 (In3Zn), an O that was chosen at random, apart from its cell's others", "that_O_in_the_perfect_film": {"its_metals_(and_how_many_O_each_has)": "Zn at 2.08 Å (5 O), In at 2.11 Å (6 O), In at 2.18 Å (6 O), In at 2.21 Å (6 O)", "Bader_charge_e": -1.29, "electron's_potential_energy_over_the_mean_at_O_eV": 0.21, "atoms_within_3.5_Å_of_it_xyz": "O 0.00 0.00 0.00; Zn -1.98 0.62 -0.04; In 1.98 0.72 0.01; In -0.11 -0.78 2.03; In 0.55 -1.87 -1.04; O -2.18 -1.07 1.15; O -0.15 -2.67 0.90; O 1.33 1.59 -2.01; O 2.53 -1.31 -0.54; O 2.05 -0.53 1.98; O -0.08 1.41 2.71; O -1.98 1.70 -1.67; Zn -0.33 2.70 -1.64; O -0.13 -1.19 -2.95; Ga 0.50 2.84 1.69; O 2.14 2.41 1.12; Ga -2.07 -2.79 0.37; O -2.59 1.80 1.52"}, "cell's_gap_eV": {"r²SCAN": 1.03, "HSE06": 2.09, "DD-PBE0": 2.94, "HISS": 3.02, "HSE06, relaxed": 2.14}, "calculated_static_permittivity_in_the_correction": 13.1, "charges": [{"charge": "+1", "starting_structures": "25", "it_is": "a chloride ion", "its_anions": [{"atom": "Cl", "its_metals_(and_how_many_O_each_has)": "Zn at 2.30 Å (4 O), In at 2.46 Å (5 O), In at 2.62 Å (5 O), In at 2.71 Å (5 O)", "Bader_charge_e": -0.66}], "from_the_chosen_site_Å": 0.33, "film's_change": {"furthest_move": "Zn by 0.45 Å"}, "atoms_within_3.5_Å_xyz": "Cl 0.00 0.00 0.00; Zn -2.22 0.58 0.25; In 2.40 0.50 0.27; In 0.83 -2.31 -0.94; In 0.09 -1.12 2.47; O 1.52 1.36 -1.86; O -2.03 -1.27 1.39; Zn -0.20 2.44 -1.49; O -1.96 1.54 -1.48; O 0.07 -2.80 1.09; O 0.05 1.07 2.89; O 2.68 -1.53 -0.38; O 0.10 -1.50 -2.77; O 2.21 -0.76 2.13; Ga 0.61 2.52 1.86; O -0.22 3.37 0.43; O 2.31 2.19 1.34", "its_own_atoms'_wavenumbers_cm⁻¹": [337, 237, 186], "formation_energy_eV": {"r²SCAN": 2.03, "HSE06": 2.3, "DD-PBE0": 2.66, "HISS": 2.75, "HSE06, relaxed": 2.33}, "of_which_the_images'_correction_in_r²SCAN_eV": 0.12, "to_add_for_a_free_energy_eV": {"against": "1 bar of Cl₂ and 0.2 bar of O₂", "100 °C": -0.02, "250 °C": -0.04}}, {"charge": "−1", "starting_structures": "47, of which 36 shared their charge with a band, or had no bond to hold it", "it_is": "a chloride ion, with two electrons trapped near it", "its_anions": [{"atom": "Cl", "its_metals_(and_how_many_O_each_has)": "Zn at 2.40 Å (4 O), In at 2.48 Å (5 O), In at 2.73 Å (5 O), In at 2.86 Å (2 O)", "Bader_charge_e": -0.66}], "trapped_electrons": {"of_the_highest_filled_level": "In with 2 O has 28% (and gains 0.94 e), Zn with 4 O has 9% (and gains 0.15 e)", "closest_of_those_metals": "In–Zn at 2.64 Å, against 3.46 in the perfect film"}, "from_the_chosen_site_Å": 0.51, "film's_change": {"furthest_move": "In by 1.57 Å", "move_over_0.5_Å": "1 In, 1 O and 1 Zn", "bonds_broken": "3 In–O", "bonds_made": "1 In–O and 1 Zn–O"}, "atoms_within_3.5_Å_xyz": "Cl 0.00 0.00 0.00; Zn -2.12 0.98 0.53; In 2.28 0.87 0.47; In 0.05 -0.76 2.62; O -2.05 -0.77 1.65; In 1.55 -1.45 -1.91; O 1.50 1.91 -1.51; O -1.90 1.95 -1.18; O 2.78 -1.13 -0.13; O -0.14 -2.57 1.57; Zn -0.21 2.95 -1.21; O 2.18 -0.39 2.37; Ga -1.88 -2.51 0.84; O -1.35 -2.79 -1.01; Zn 0.86 0.77 -3.15; O -0.81 -0.54 -3.30; O 0.06 1.46 3.12", "its_own_atoms'_wavenumbers_cm⁻¹": [310, 209, 154], "trapped_electrons'_Kohn–Sham_level_from_the_conduction_edge_eV": {"r²SCAN": -0.11, "HSE06": -0.68, "DD-PBE0": -1.44, "HISS": -1.13, "HSE06, relaxed": -0.77}, "formation_energy_eV": {"r²SCAN": 4.11, "HSE06": 4.07, "DD-PBE0": 3.72, "HISS": 4.01, "HSE06, relaxed": 4.03}, "of_which_the_images'_correction_in_r²SCAN_eV": 0.09, "to_add_for_a_free_energy_eV": {"against": "1 bar of Cl₂ and 0.2 bar of O₂", "100 °C": -0.04}}], "between_the_charges'_forms_in_r²SCAN_Å": {"+1 and −1": 0.5}, "levels_from_the_conduction_edge_eV": {"(+1/−1)": {"r²SCAN": 1.04, "HSE06": 0.88, "DD-PBE0": 0.53, "HISS": 0.63, "HSE06, relaxed": 0.85}}, "stablest_of_these_charges_at_the_conduction_edge,_before_any_hop": {"r²SCAN": "+1", "HSE06": "+1", "DD-PBE0": "+1", "HISS": "+1", "HSE06, relaxed": "+1"}, "those_methods_agree_on_it": true, "formation_energy_of_this_site's_bare_vacancy,_before_any_settling_elsewhere,_by_charge_eV": {"+2": {"r²SCAN": 3.28, "HSE06": 3.45, "DD-PBE0": 4.23, "HISS": 4.5, "HSE06, relaxed": 3.5}, "0": {"r²SCAN": 3.78, "HSE06": 3.6, "DD-PBE0": 3.68, "HISS": 4.14, "HSE06, relaxed": 3.57}}, "energy_of_filling_it_from_½Cl₂,_with_electrons_at_the_conduction_edge_eV": {"from charge 0 to +1": {"r²SCAN": -1.75, "HSE06": -1.3, "DD-PBE0": -1.03, "HISS": -1.39, "HSE06, relaxed": -1.24}, "from charge +2 to +1": {"r²SCAN": -1.25, "HSE06": -1.15, "DD-PBE0": -1.57, "HISS": -1.76, "HSE06, relaxed": -1.16}}, "if_it_parts_into_that_vacancy_and_a_distant_ion": {"added_ions_compared_in_this_cell": 1, "formation_energy_of_the_lowest_at_−1_eV": {"r²SCAN": -0.33, "HSE06": -0.26, "DD-PBE0": -0.68, "HISS": -0.94, "HSE06, relaxed": -0.31}, "its_sum_with_the_neutral_vacancy's_eV": {"r²SCAN": 3.44, "HSE06": 3.35, "DD-PBE0": 3.0, "HISS": 3.2, "HSE06, relaxed": 3.27}, "that_sum_over_the_searched_form_at_−1_eV": {"r²SCAN": -0.67, "HSE06": -0.73, "DD-PBE0": -0.72, "HISS": -0.82, "HSE06, relaxed": -0.76}, "level_(+1/−1)_with_that_sum,_from_the_conduction_edge_eV": {"r²SCAN": 0.71, "HSE06": 0.52, "DD-PBE0": 0.17, "HISS": 0.23, "HSE06, relaxed": 0.47}, "note": "The bare vacancy is shallow in r²SCAN, so the band may take its electrons."}, "notes": ["At charge −1, in r²SCAN, the highest filled level lies over the conduction edge or within 0.3 eV of it, so in a larger cell the band may take its electrons.", "In r²SCAN, HSE06, DD-PBE0, HISS and relaxed HSE06 it's a shallow donor here, unless the ion can leave its site behind, and this form at −1 is at most metastable."], "note_on_the_runs": "A run of rough relaxations has up to four, with the time of all and the steps of the longest.", "run_times": ["rough r²SCAN relaxations of a search, in our DFT code, 24 runs (168 atoms): 104 to 1,031 s each on 4 vCPUs (AMD EPYC, Intel Xeon).", "relaxations with a learned potential, and not DFT (168 atoms): 7 s on one shared H100.", "r²SCAN relaxation and single point, in our DFT code, 2 runs (168 atoms): 319 to 496 s each on 8 vCPUs (Intel Xeon).", "single points in HSE06, DD-PBE0, HISS, with the search for lower states, in our DFT code, 2 runs (168 atoms): 46 to 57 s each on one H100.", "HSE06 relaxation and single point, in our DFT code, 2 runs (168 atoms): 23 to 27 s each on one H100.", "r²SCAN force constants by finite differences, in our DFT code, 3 runs (168 atoms): 205 to 504 s each on 8 vCPUs (AMD EPYC, Intel Xeon).", "the molecule Cl₂ in each method, with its modes, in our DFT code (2 atoms): 168 s on 8 vCPUs (AMD EPYC).", "the molecule O₂ in each method, in our DFT code (2 atoms): 291 s on 8 vCPUs (AMD EPYC).", "rough r²SCAN relaxations of a search, in our DFT code (168 atoms): 78 s on 8 vCPUs (AMD EPYC).", "r²SCAN relaxation and single point, in our DFT code (168 atoms): 13 s on one H200.", "single points in HSE06, DD-PBE0, HISS, with the search for lower states, in our DFT code (168 atoms): 37 s on one H200.", "HSE06 relaxation and single point, in our DFT code (168 atoms): 28 s on one H200.", "single points in r²SCAN, HSE06, DD-PBE0, HISS, with the search for lower states, in our DFT code (168 atoms): 120 s on one H200.", "single points in HSE06, with the search for lower states, in our DFT code (168 atoms): 39 s on one H200."]}